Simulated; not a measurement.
{"film": "amorphous In–Zn oxide (In:Zn = 1:5)", "defect": "one added H", "method": "Plane-wave PAW DFT in VASP 6.6.1, with the potentials In_d, Ga_d_GW, Zn, O and H, at 450 eV, in a periodic amorphous cell of about 72 metal atoms, made self-consistent at the one k-point (¼, ¼, ¼). Each run begins with a rough one in PBEsol, which in a charged cell gives a BRMIX warning, as it starts from neutral atoms. Every run is a single point at a structure that r²SCAN relaxed in our DFT code, in a cell that a learned potential had quenched. A defect's structure is a minimum from a search about one site. It needn't be the lowest there, nor its charge the stable one. The cell has one defect for about 100 O, and a uniform background cancels any charge. Its O are matched to the perfect film's by the least movement, which also names any vacant site, and a distance from the defect is from the nearest of that site and its H. r²SCAN and LAK are meta-GGAs, and HSE06 is a screened hybrid. A quadrupole coupling, as NMR sees it, is C_Q = eQV_zz/h, where V_zz is the largest principal value in size of the electric field gradient at the nucleus, with the atoms at rest and no spin. η is that tensor's asymmetry, from 0 to 1, and near 1 the sign of C_Q means little. Q is 2.85783 for ²H, −25.58 for ¹⁷O, 772 for ¹¹⁵In, 107 for ⁷¹Ga and 122 for ⁶⁷Zn, in mb (Pyykkö, Mol. Phys. 116, 1328, 2018), the last good to 8%. The cores are frozen, so their polarisation is left out. The atoms described are any H, any hydroxyl's O, the nearest metal to any H on metal and, where electrons are trapped, the nearby metal or pair of metals whose spheres gain most s electrons in r²SCAN. Beside an H, those must also match the metals that hold the electrons in our DFT code. If that leaves no O or no metal, the most changed one is added, which is that within 4 Å whose 1s level the defect moves most, up or down. In, Ga and Zn count as bonded to O within 2.65, 2.35 and 2.5 Å, and to H within 2.45, 2.2 and 2.25, and H to O within 1.3.", "film's_making": "The film is modelled by 6 cubic, periodic and stoichiometric cells of 150 atoms, with no surface and no hydrogen of their own. A learned potential cooled each from a melt, at 30 K/ps from 1,900 to 700 K, at no pressure. Most compositions were cooled more slowly, but those like this one then tend to crystallise. 2 more of this film's cells were dropped for beginning to crystallise. r²SCAN relaxed the cells to zero pressure, though a cube keeps a shear stress of about 1 GPa, and aged them: it put a vacancy (neutral, and +2) or a proton at each O, or a hydride beside each metal atom, relaxed, undid that and relaxed again, and kept any form that was over 0.04 eV lower with no O–O or metal–metal bond. A wider search can still find lower ones. A sputtered or ALD film isn't made so, and its structure may differ.", "known_errors": "Against PySCF's r²SCAN with all electrons in 11 small molecules, the gradients at In, Ga and Zn were on average 10 to 12% too small with the usual potentials, and 2 to 4% with semicore ones, which free the next s and p shells. With either they were about 4% too small at O, and 3% too large at H. In four cells of amorphous InGaZnO₄, semicore potentials raised In's by 10%, Ga's by 9% and Zn's by 4%. No value here is corrected for that. In five defects' cells with the usual potentials, a cutoff of 600 eV or four k-points moved an element's in r²SCAN by under 1% on average. No larger cell was tried, and no second code has repeated a film.", "lab_check": "Against seven measured couplings of Zn, Ga and O in crystalline oxides and hydroxides, r²SCAN's median miss was 20%, which misses our bar of 15%, LAK's 20% and HSE06's 18%. r²SCAN's were 20 to 26% too small at three Ga, 43% at the one Zn, and up to 17% too large at three O. With semicore potentials, which we tried afterwards, its median miss was 18%. We found none at In or H, or in a film.", "series": "Quadrupole couplings: added H atoms in amorphous In–Zn oxide (In:Zn = 1:5)", "cell": {"name": "cell 5, site 104", "atoms_with_no_defect": "In12 Zn60 O78", "side_Å": 12.18, "film's_density_g/cm³": 5.92}, "charge": "+1", "hydrogen_is": "a hydroxyl", "atoms_within_4_Å_of_the_defect_or_described_below,_by_their_numbers_in_this_cell,_xyz_in_Å": "H 150: 0.00 0.00 0.00; O 135: 0.26 -0.96 -0.08; O 72: -1.13 1.28 0.30; Zn 16: -1.66 -1.49 -0.11; Zn 30: 0.65 -1.06 2.03; Zn 37: 0.40 -1.17 -2.25; Zn 28: 0.17 2.40 1.19; O 142: 0.51 1.10 -2.42; O 140: 0.83 0.93 2.41; In 8: -1.53 1.50 -1.74; Zn 67: 2.06 1.55 -1.33; O 104: -2.27 -0.56 -1.72; Zn 55: -2.31 0.66 1.68; O 136: 2.93 0.65 0.17; Zn 54: 2.74 -1.33 -0.15; O 83: 1.25 3.15 -0.37; O 118: -2.77 -1.34 1.48; O 124: 2.33 -1.97 1.70; O 113: 2.39 -1.52 -2.11; O 133: -0.42 -2.58 2.82; Zn 69: 2.82 1.18 2.36; O 111: 0.16 -3.27 -2.22", "nuclei": [{"nucleus": "²H of atom 150", "is": "a hydroxyl's H", "neighbours_(and_how_many_O_each_metal_has)": "nearest O at 0.997 and 1.73 Å; its O has Zn at 1.99 Å (4 O), Zn at 2.15 Å (4 O), Zn at 2.18 Å (5 O)", "C_Q_MHz": {"r²SCAN": 0.204, "LAK": 0.202, "HSE06": 0.205}, "η": {"r²SCAN": 0.04, "LAK": 0.04, "HSE06": 0.04}}, {"nucleus": "¹⁷O of atom 135", "is": "a hydroxyl's O", "neighbours_(and_how_many_O_each_metal_has)": "Zn at 1.99 Å (4 O), Zn at 2.15 Å (4 O), Zn at 2.18 Å (5 O); H at 0.997 Å", "from_the_defect_Å": 1.0, "in_the_perfect_film": "Zn at 1.92 Å (4 O), Zn at 2.01 Å (4 O), Zn at 2.03 Å (4 O), Zn at 2.18 Å (5 O)", "moved_from_there_Å": 0.23, "in_the_perfect_film_in_r²SCAN": {"C_Q_MHz": 5.09, "η": 0.27}, "C_Q_MHz": {"r²SCAN": -3.68, "LAK": -4.11, "HSE06": -3.69}, "η": {"r²SCAN": 0.31, "LAK": 0.28, "HSE06": 0.3}}, {"nucleus": "⁶⁷Zn of atom 30", "is": "the most changed metal within 4 Å", "neighbours": "O at 1.94, 2.02, 2.03 and 2.15 Å; nearest metal Zn at 2.84 Å", "from_the_defect_Å": 2.38, "in_the_perfect_film": "O at 1.97, 2.03, 2.04 and 2.06 Å; nearest metal Zn at 2.81 Å", "moved_from_there_Å": 0.24, "in_the_perfect_film_in_r²SCAN": {"C_Q_MHz": -7.6, "η": 0.62}, "C_Q_MHz": {"r²SCAN": 18.5, "LAK": 19.1, "HSE06": 19.1}, "η": {"r²SCAN": 0.42, "LAK": 0.42, "HSE06": 0.45}}], "other_atoms_within_4_Å": {"columns": "the atom (and its neighbours), its distance from the defect in Å, C_Q in MHz in the perfect film in r²SCAN, the same here in r²SCAN, LAK and HSE06, and η here in r²SCAN", "rows": ["O 72 (InZn2, was InZn3) 1.73 -2.48 3.38 3.15 3.54 0.81", "Zn 16 (4 O) 2.23 -15.5 -12.8 -13.0 -13.3 0.84", "Zn 37 (5 O, was 4 O) 2.57 -18.9 -15.9 -16.4 -16.4 0.79", "Zn 28 (4 O) 2.68 16.4 12.9 13.1 13.4 0.97", "O 142 (InZn3, was InZn2) 2.71 3.92 2.44 2.34 2.53 0.56", "O 140 (Zn4) 2.71 -2.54 -2.78 -2.74 -2.86 0.89", "In 8 (6 O) 2.76 117 -95 -95 -100 0.47", "Zn 67 (4 O) 2.90 -25.8 -20.7 -21.1 -21.6 0.36", "O 104 (In2Zn2) 2.91 1.83 -1.63 -1.56 -1.71 0.90", "Zn 55 (4 O) 2.93 18.7 20.5 20.9 20.8 0.51", "O 136 (InZn3) 3.01 -1.69 -1.53 -1.45 -1.58 0.72", "Zn 54 (4 O, was 5 O) 3.05 -14.6 -16.6 -17.0 -17.2 0.90", "O 83 (Zn4) 3.41 1.11 -0.99 -0.97 -0.99 0.61", "O 118 (Zn4) 3.41 3.42 3.16 3.05 3.20 0.74", "O 124 (InZn3) 3.50 1.85 1.30 1.10 1.44 0.66", "O 113 (InZn3) 3.54 -2.97 -2.94 -2.81 -3.12 0.14", "O 133 (Zn4) 3.84 -2.92 -3.09 -3.02 -3.13 0.76", "Zn 69 (5 O) 3.86 17.9 18.8 19.3 19.0 0.45", "O 111 (Zn4) 3.96 -1.88 -1.55 -1.50 -1.59 0.88"]}, "run_times": ["r²SCAN ground state, with core levels and field gradients, in VASP, 2 runs (150 to 151 atoms): 380 to 440 s each on 16 vCPUs (AMD EPYC, Intel Xeon).", "LAK ground state, with core levels and field gradients, in VASP (151 atoms): 472 s on 16 vCPUs (AMD EPYC).", "HSE06 ground state, with core levels and field gradients, in VASP (151 atoms): 1,980 s on 16 vCPUs (AMD EPYC)."]}